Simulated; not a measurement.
{"formula": "C11H8O3", "space_group": "C2/c", "property": "electric field gradients and quadrupole couplings", "method": {"name": "r²SCAN+rVV10", "program": "dft", "known_error": "In our tests on 74 crystals, 83 quadrupole couplings of various elements lay typically 10% from the measured ones, and within 25% four times in five, though small ones can be far off."}, "notes": ["The gradients are for atoms at rest. Vzz is the tensor's principal value of largest size. A coupling is the size of eQVzz/h, for the isotope's tabulated quadrupole moment Q (Stone, IAEA, INDC(NDS)-0833, 2021). A site's number counts its element's sites in the structure's order.", "Our tests had no ²H. Where water or a CH₃, NH₃ or NH₄ group turns, a measured coupling is an average, and can be far smaller.", "The remaining notes are on the crystal's structure and ground state.", "In a crystal of molecules, the gap in r²SCAN+rVV10 was typically 35 to 45% narrower than by G₀W₀ in our tests."], "caution": "Some of these results are doubtful; see the notes after them.", "values": {"sites": {"C1": {"Vzz_1e21_V_per_m2": -2.53, "asymmetry": 0.65}, "C2": {"Vzz_1e21_V_per_m2": 2.38, "asymmetry": 0.9}, "C3": {"Vzz_1e21_V_per_m2": 4.71, "asymmetry": 0.17}, "C4": {"Vzz_1e21_V_per_m2": 3.13, "asymmetry": 0.4}, "C5": {"Vzz_1e21_V_per_m2": -2.15, "asymmetry": 0.92}, "C6": {"Vzz_1e21_V_per_m2": 3.42, "asymmetry": 0.35}, "H1": {"Vzz_1e21_V_per_m2": 2.85, "asymmetry": 0.07, "isotope": "2H", "quadrupole_coupling_size_MHz": 0.197, "highest_NQR_line_MHz": 0.151}, "H2": {"Vzz_1e21_V_per_m2": 2.84, "asymmetry": 0.05, "isotope": "2H", "quadrupole_coupling_size_MHz": 0.196, "highest_NQR_line_MHz": 0.149}, "H3": {"Vzz_1e21_V_per_m2": 2.85, "asymmetry": 0.06, "isotope": "2H", "quadrupole_coupling_size_MHz": 0.197, "highest_NQR_line_MHz": 0.15}, "H4": {"Vzz_1e21_V_per_m2": 2.86, "asymmetry": 0.08, "isotope": "2H", "quadrupole_coupling_size_MHz": 0.197, "highest_NQR_line_MHz": 0.152}, "O1": {"Vzz_1e21_V_per_m2": -13.2, "asymmetry": 0.42, "Vzz_axis": "at 90° to its shortest bond (to C)", "isotope": "17O", "quadrupole_coupling_size_MHz": 8.18, "highest_NQR_line_MHz": 2.38}, "O2": {"Vzz_1e21_V_per_m2": 15.2, "asymmetry": 0.71, "Vzz_axis": "at 35° to its shortest bond (to C)", "isotope": "17O", "quadrupole_coupling_size_MHz": 9.39, "highest_NQR_line_MHz": 2.61}}}, "structure": {"cell": {"a": 7.846, "b": 14.315, "c": 7.523, "beta": 91.87}, "sites": [["C", "4e", 0, 0.175, 0.25], ["C", "8f", 0.0001, 0.3478, 0.5055], ["C", "8f", 0.0685, 0.3266, 0.3265], ["C", "8f", 0.1494, 0.3906, 0.9763], ["C", "8f", 0.224, 0.3842, 0.2933], ["C", "8f", 0.259, 0.4137, 0.13], ["H", "8f", 0.0841, 0.3298, 0.6174], ["H", "8f", 0.1279, 0.0447, 0.8903], ["H", "8f", 0.1924, 0.41, 0.8461], ["H", "8f", 0.1931, 0.101, 0.592], ["O", "4e", 0, 0.0907, 0.25], ["O", "8f", 0.1219, 0.2269, 0.329]], "relaxed_in": "r²SCAN+rVV10", "starting_structure": "a measured one from the Crystallography Open Database"}, "ground_state": {"method": "r²SCAN+rVV10", "program": "dft", "energy_above_hull_meV_per_atom": 318, "magnetic_order": "none"}, "notes_on_the_results": {"notes": ["By Löwdin's projections, O1's p orbital along the axis of Vzz holds 1.79 electrons, and the two across it 1.50 each on average; O2's p orbital along the axis of Vzz holds 1.27 electrons, and the two across it 1.70 each on average. These counts move charge from anions to cations, so they compare only between sites with like neighbours, and to about 0.03 electron. In our tests such counts followed large changes of a gradient, but not always those of about 10%.", "Where the asymmetry is near 1, Vzz's sign and axis say little.", "The remaining notes are on the crystal's structure and ground state.", "Its volume ends 6% smaller than in the measured structure from which it began. The calculation leaves out thermal and zero-point expansion."]}, "run_times": {"this_property": ["r²SCAN+rVV10 single point with electric field gradients (44 atoms, 90 k-points): 13 s on 16 vCPUs (AMD EPYC).", "r²SCAN+rVV10 single point (44 atoms, 90 k-points): 17 s on 16 vCPUs (AMD EPYC).", "Together these used 8.0 vCPU-minutes."]}}